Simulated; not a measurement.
{"formula": "Ra2FeWO6", "space_group": "I4/mmm", "property": "magnetic ordering temperature, exchange couplings and magnons", "method": {"name": "r²SCAN+U (U = 2.5 eV on Fe and 3 eV on W) fit to collinear orders' energies, with a classical Monte Carlo", "program": "The DFT code and UppASD 6.0.2", "known_error": "On oxides and fluorides with a U it was mostly too low, and came within a quarter of the measured ordering temperature for 7 of 9 in our first test but only 1 of 11 in a second, where it gave 0.1 to 2 times the measured one, and it was far too high for a ferromagnetic iodide."}, "notes": ["The couplings are from the energies of collinear orders, with the relaxed crystal held. 14 runs were made, in cells of up to 40 atoms. The k-meshes have 16 to 36 points.", "The Curie–Weiss temperature is much rougher than an ordering temperature, and can have the wrong sign where couplings compete.", "A coupling's neighbours are the number of such pairs that an atom of its first site has, on average.", "With the same couplings, quantum spins S would have mean-field and Curie–Weiss temperatures (S + 1)/S times as large as these classical ones.", "With a U the couplings and magnons may still be too strong. Classical spins order too low, which can hide that in the temperature.", "The values leave out spin–orbit coupling.", "The remaining notes are on the crystal's structure and ground state.", "Nearly all the compounds of Ra from which the hull is built are copies of like elements' compounds, so a missing competing phase is likelier than usual.", "In our tests on oxides, the gap in r²SCAN with a U missed measured ones by 0.5 eV on average, and was about as often too wide as too narrow.", "r²SCAN+U can choose the wrong magnetic order, or give one to a crystal that really has none."], "caution": "Some of these results are doubtful; see the notes after them.", "structure": {"cell": {"a": 5.954, "c": 8.046}, "sites": [["Ra", "4d", 0, 0.5, 0.25], ["Fe", "2a", 0, 0, 0], ["W", "2b", 0, 0, 0.5], ["O", "4e", 0, 0, 0.2576], ["O", "8h", 0.2708, 0.2708, 0]], "relaxed_in": "r²SCAN+U (U = 2.5 eV on Fe and 3 eV on W)", "starting_structure": "a guess, made by putting other elements into another crystal's structure, with its cell estimated from like compounds, by learned potentials and a fit to DFT's volumes"}, "values": {"neel_temperature_K": 12, "mean_field_temperature_K": 17, "curie_weiss_temperature_K": -34, "model_keeps_the_order": true, "magnon_bandwidth_meV": 3.3, "mean_spins_with_what_they_induce_μB": {"Fe": 4.0}, "chief_couplings": [{"pair": "Fe–Fe", "distance_Å": 5.82, "neighbours": 8, "spins": "half opposed", "J_meV": -0.42}, {"pair": "Fe–Fe", "distance_Å": 5.95, "neighbours": 4, "spins": "half opposed", "J_meV": -0.24}, {"pair": "Fe–Fe", "distance_Å": 8.05, "neighbours": 2, "spins": "opposed", "J_meV": -0.8}, {"pair": "Fe–Fe", "distance_Å": 8.42, "neighbours": 4, "spins": "opposed", "J_meV": -0.72}]}, "ground_state": {"method": "r²SCAN+U", "program": "dft", "energy_above_hull_meV_per_atom": 0, "magnetic_order": "antiferromagnetic"}, "notes_on_the_results": {"notes": ["They are fitted to E = −Σ J e·e over pairs of unit vectors, so a positive J favours parallel spins. There are 4 couplings, out to 8.4 Å, which take in those of longer bonds. The fit misses the energies by 0.05 meV per spin, where those energies span 6.6 meV per spin.", "All of one atom's couplings add up to: Fe +4.50 meV. In such a sum each counts as positive where it favours this order. In the model, parallel spins lie 6.6 meV per spin above this order, with the structure held.", "In the model this order is stable against every small turn, so no spiral, canting or other order lies lower.", "The order's stiffness depends on distant couplings, which stand in for all longer ones, so the Monte Carlo's figure is rough. Couplings that oppose this order cancel 32% of those that favour it. The Monte Carlo's figure is sensitive to errors in that share.", "The magnons are from linear spin-wave theory without anisotropy, and long waves travel at 2.4 km/s in the fastest direction and 1.6 in the slowest. But the long waves depend too much on distant couplings for that to be given as a value.", "The remaining notes are on the crystal's structure and ground state.", "The lowest calculated mixture of competing phases rests on the fitted energy of Fe, with which that metal's compounds are usually off by 0.1 eV for each of its atoms, and seldom by over 0.3. Alloys and other metal-rich compounds of Fe are left out in r²SCAN+U, and one of them might lower the mixture."]}, "run_times": {"this_property": ["r²SCAN+U single point, 10 runs (spin-polarised): from 36 s (20 atoms, 36 k-points) to 4.1 min (40 atoms, 16 k-points) on 4 vCPUs (Intel Xeon), summing to 17 min.", "r²SCAN+U single point, 4 runs (40 atoms, 16 k-points, spin-polarised): 35 to 51 s each on 16 vCPUs (Intel Xeon), summing to 2.8 min.", "UppASD, classical Heisenberg Monte Carlo temperature scan with the model's ground state and spin waves (2 spins and 18 couplings per cell, supercells of some thousands of spins): 14 s on 16 vCPUs (Intel Xeon).", "Together these used 1.9 vCPU-hours."]}}